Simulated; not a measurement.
{"formula": "AuGaSn", "space_group": "P-1", "property": "relaxed structure and formation energy", "method": {"name": "r²SCAN", "program": "our DFT code", "known_error": "On alloys and other crystals with few anions or none in our tests, it missed measured formation enthalpies by 0.05 eV per atom and volumes by 1.5% on average. Its competing phases and elements may have used any of our builds. Put on one zero, their energies agreed within 0.13 meV per atom in nine of ten, but about one magnetic run in fifty ended in another state."}, "notes": ["A learned potential took the relaxation's first steps, and DFT finished it. No distortion of lower symmetry was looked for, except any that an order of spins or orbitals brings, so the crystal may be unstable against one.", "The values with spin–orbit coupling rest on a further run, with no atom moved. All the others leave it out. In our tests on six compounds, our DFT code and VASP differed by 0.01 eV per atom on average in the coupling's effect on the formation energy.", "The hull is built from a list of measured and predicted phases of these elements, in the same method. Most of those were relaxed by a learned potential and then loosely by DFT, which in a few left the potential's cell as it was.", "In our tests the cohesive energies of 22 transition metals missed by 0.4 eV per atom on average, and a compound carries its elements' errors in proportion.", "The states at the Fermi level are averaged over about 0.1 eV.", "The formation energy is relative to fcc Au, α-Ga and grey Sn.", "r²SCAN puts grey tin, the reference for Sn, about 0.1 eV per atom too far below white tin, the metal (against the real difference in Mehl et al., arXiv:2010.07168). So a metal's formation energy can be about 0.1 eV too high for each Sn atom, as our fit to measured intermetallics also finds, with a wide scatter. That changes its energy above the hull only where elemental Sn is a competing phase."], "values": {"formation_energy_eV_per_atom": -0.098, "energy_above_hull_meV_per_atom": 66, "cohesive_energy_eV_per_atom": 3.27, "band_gap_eV": 0.0, "states_at_fermi_level_per_eV_per_atom": 0.31, "unenhanced_sommerfeld_coefficient_mJ_per_K2_per_mol_of_atoms": 0.73, "density_g_per_cm3": 9.84, "volume_Å3_per_atom": 21.67, "magnetic_order": "none", "formation_energy_with_spin_orbit_eV_per_atom": -0.111, "band_gap_with_spin_orbit_eV": 0.0, "states_at_fermi_level_with_spin_orbit_per_eV_per_atom": 0.31, "dimensions_of_bonding": 3, "is_polar": false, "nearest_neighbours_Å": {"Ga–Ga": 2.54, "Au–Ga": 2.62, "Au–Sn": 2.81}, "neighbours": {"Au": "3 Ga (1 at 2.62, 1 at 2.65 and 1 at 2.68 Å), 4 Sn (2 at 2.81, 1 at 2.88 and 1 at 3.05 Å) and 1 Au at 2.93 Å", "Ga": "2 Ga at 2.54 and 2.86 Å, 3 Au (1 at 2.62, 1 at 2.65 and 1 at 2.68 Å) and 2 Sn at 3.17 and 3.30 Å", "Sn": "4 Au (2 at 2.81, 1 at 2.88 and 1 at 3.05 Å), 2 Sn at 3.09 and 3.33 Å and 2 Ga at 3.17 and 3.30 Å"}, "lowest_mixture_of_other_formulas": [{"formula": "Au2Ga2Sn", "space_group": "P6_3/mmc", "share_of_atoms": 0.833, "formation_energy_eV_per_atom": -0.197, "structure_is_by_analogy": true}, {"formula": "Sn", "share_of_atoms": 0.167}], "energy_above_that_mixture_meV_per_atom": 66}, "structure": {"cell": {"a": 4.432, "b": 5.046, "c": 6.489, "alpha": 71.03, "beta": 71.57, "gamma": 86.68}, "sites": [["Au", "2i", 0.2069, 0.1499, 0.2681], ["Ga", "2i", 0.391, 0.7182, 0.5487], ["Sn", "2i", 0.1837, 0.7305, 0.0603]], "relaxed_in": "r²SCAN", "before_relaxation": {"source": "a calculated one from the Alexandria database", "space_group": "P-1", "cell": {"a": 4.453, "b": 5.157, "c": 6.548, "alpha": 70.74, "beta": 71.71, "gamma": 87.22}, "sites": [["Au", "2i", 0.2034, 0.1505, 0.2671], ["Ga", "2i", 0.3951, 0.7186, 0.5455], ["Sn", "2i", 0.183, 0.7297, 0.063]]}}, "notes_on_the_results": {"notes": ["Another structure of this formula, one from Alexandria in space group P4/nmm, lies 15 meV per atom below the crystal. That structure has a formation energy of −0.113 eV per atom and 22.1 Å³ per atom, and is listed with 6 atoms in its primitive cell. On its own mesh of k-points, that structure's gap is zero in r²SCAN.", "No lower state came from starting with parallel spins."]}, "run_times": {"relaxation_and_ground_state": ["The learned potential PET-MAD, first guess at the structure, which DFT may not use (6 atoms): 11 s on 4 vCPUs (AMD EPYC).", "Our DFT code, r²SCAN single point, 2 runs (6 atoms): 11 s (240 k-points, light settings) and 17 s (75 k-points, spin-polarised) on 4 vCPUs (Intel Xeon).", "Our DFT code, r²SCAN single point, 3 runs (6 atoms): from 7 s (240 k-points, spin-polarised, light settings) to 11 s (700 k-points) on 16 vCPUs (AMD EPYC), summing to 26 s.", "Our DFT code, r²SCAN relaxation, 2 runs (6 atoms, 7 steps): 14 s (300 k-points) and 24 s (700 k-points) on 16 vCPUs (AMD EPYC).", "Our DFT code, r²SCAN single point with band energies (6 atoms, 360 k-points, bands at 904 k-points): 16 s on 16 vCPUs (AMD EPYC).", "Our DFT code, r²SCAN single point with density of states (6 atoms, 144 k-points, 1,152-point k-mesh for the density of states): 9 s on 16 vCPUs (AMD EPYC).", "Our DFT code, r²SCAN+SOC single point with density of states (6 atoms, 144 k-points, 1,152-point k-mesh for the density of states): 33 s on 16 vCPUs (AMD EPYC).", "Together these used 35 vCPU-minutes."]}}